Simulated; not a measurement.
{"formula": "ScCo4Ge6", "space_group": "I-42m", "property": "electric field gradients and quadrupole couplings", "method": {"name": "r²SCAN", "program": "dft", "known_error": "In our tests on 74 crystals, 83 quadrupole couplings of various elements lay typically 10% from the measured ones, and within 25% four times in five, though small ones can be far off."}, "notes": ["The gradients are for atoms at rest. Vzz is the tensor's principal value of largest size. A coupling is the size of eQVzz/h, for the isotope's tabulated quadrupole moment Q (Stone, IAEA, INDC(NDS)-0833, 2021). A site's number counts its element's sites in the structure's order.", "The remaining notes are on the crystal's structure and ground state.", "r²SCAN puts the magnetic metals Cr, Fe and Co too low in energy beside many of their compounds, so one that has been made can seem unstable, most of all where that element is among its competing phases."], "caution": "Some of these results are doubtful; see the notes after them.", "structure": {"cell": {"a": 6.153, "c": 8.492}, "sites": [["Sc", "2a", 0, 0, 0], ["Co", "8i", 0.1813, 0.1813, 0.4205], ["Ge", "4c", 0, 0.5, 0], ["Ge", "8i", 0.1689, 0.1689, 0.7025]], "relaxed_in": "r²SCAN", "starting_structure": "a calculated one from the Alexandria database"}, "values": {"sites": {"Sc": {"Vzz_1e21_V_per_m2": 4.46, "asymmetry": 0.0, "Vzz_axis": "along c", "isotope": "45Sc", "quadrupole_coupling_size_MHz": 23.8, "highest_NQR_line_MHz": 5.09}, "Co": {"Vzz_1e21_V_per_m2": -3.24, "asymmetry": 0.04, "isotope": "59Co", "quadrupole_coupling_size_MHz": 32.9, "highest_NQR_line_MHz": 7.04}, "Ge1": {"Vzz_1e21_V_per_m2": 18.0, "asymmetry": 0.17, "isotope": "73Ge", "quadrupole_coupling_size_MHz": 85.2, "highest_NQR_line_MHz": 14.2}, "Ge2": {"Vzz_1e21_V_per_m2": -16.1, "asymmetry": 0.07, "isotope": "73Ge", "quadrupole_coupling_size_MHz": 76.5, "highest_NQR_line_MHz": 12.7}}}, "ground_state": {"method": "r²SCAN", "program": "dft", "energy_above_hull_meV_per_atom": 14, "magnetic_order": "none"}, "notes_on_the_results": {"notes": ["At Co, Ge1 and Ge2, a coarser mesh of k-points may change the gradient by up to a quarter, or by 0.04 × 10²¹ V/m² where it is small."]}, "run_times": {"this_property": ["r²SCAN single point with electric field gradients (11 atoms, 1,152 k-points): 23 s on 16 vCPUs (AMD EPYC).", "r²SCAN single point with electric field gradients (11 atoms, 8×8×8 k-mesh): 26 s on 4 vCPUs (AMD EPYC).", "Together these used 7.9 vCPU-minutes."]}}